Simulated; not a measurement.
{"formula": "C16H17BrClNO2", "space_group": "P-1", "property": "effective masses", "method": {"name": "r²SCAN+rVV10 without spin–orbit coupling or phonons, as the bare bands' conductivity masses, averaged over each edge's carriers at 300 K", "program": "The DFT code and BoltzTraP2 26.3.1"}, "notes": ["A carrier's mass is the harmonic mean over directions.", "The distance to the next band is the least at one k-point, among the states within 0.1 eV of the edge.", "A density-of-states mass gives the effective density of states at 300 K, and can lie under the conductivity mass where a band isn't parabolic.", "Values are capped at 50 mₑ. A heavier mass is only rough, and the interpolation's noise can make it far too light.", "Coordinates of k are in the reciprocal axes of the conventional cell.", "The remaining notes are on the crystal's structure and ground state.", "In a crystal of molecules, the gap in r²SCAN+rVV10 was typically 35 to 45% narrower than by G₀W₀ in our tests."], "caution": "Some of these results are doubtful; see the notes after them.", "structure": {"cell": {"a": 6.313, "b": 11.227, "c": 11.265, "alpha": 78.43, "beta": 75.71, "gamma": 85.66}, "sites": [["C", "2i", -0.0111, 0.2411, 0.2032], ["C", "2i", 0.0589, 0.2052, 0.9213], ["C", "2i", 0.0664, 0.1286, 0.1948], ["C", "2i", 0.0755, 0.3487, 0.1049], ["C", "2i", 0.187, 0.3486, 0.502], ["C", "2i", 0.2378, 0.093, 0.0887], ["C", "2i", 0.2591, 0.1974, 0.9771], ["C", "2i", 0.2897, 0.315, 0.0211], ["C", "2i", 0.2751, 0.2535, 0.4408], ["C", "2i", 0.2943, 0.3866, 0.5811], ["C", "2i", 0.3788, 0.4003, 0.8964], ["C", "2i", 0.3987, 0.6296, 0.3109], ["C", "2i", 0.4203, 0.7643, 0.4626], ["C", "2i", 0.4651, 0.1984, 0.8707], ["C", "2i", 0.471, 0.1969, 0.4589], ["C", "2i", 0.4921, 0.3306, 0.5991], ["H", "2i", 0.0459, 0.6133, 0.9477], ["H", "2i", 0.0622, 0.1256, 0.879], ["H", "2i", 0.0949, 0.7919, 0.0088], ["H", "2i", 0.062, 0.2854, 0.8478], ["H", "2i", 0.0358, 0.3939, 0.4859], ["H", "2i", 0.1407, 0.7407, 0.7189], ["H", "2i", 0.1915, 0.0101, 0.0657], ["H", "2i", 0.1931, 0.2249, 0.3777], ["H", "2i", 0.2264, 0.4607, 0.6291], ["H", "2i", 0.2295, 0.6648, 0.3236], ["H", "2i", 0.2669, 0.8087, 0.4487], ["H", "2i", 0.3929, 0.0735, 0.1169], ["H", "2i", 0.3979, 0.5306, 0.3244], ["H", "2i", 0.3897, 0.8361, 0.0953], ["H", "2i", 0.4465, 0.1479, 0.8006], ["H", "2i", 0.4603, 0.8774, 0.5882], ["H", "2i", 0.5026, 0.3666, 0.1015], ["O", "2i", 0.365, 0.5118, 0.8735], ["O", "2i", 0.4601, 0.2905, 0.0848], ["N", "2i", 0.4846, 0.3277, 0.8172], ["Br", "2i", 0.0446, 1.0036, 0.6734], ["Cl", "2i", 0.113, 0.4708, 0.1814]], "relaxed_in": "r²SCAN+rVV10", "starting_structure": "a measured one from the Crystallography Open Database"}, "values": {"electron_mass_mₑ": 3.9, "electron_masses_by_direction_mₑ": {"at 12° from b": 1.8, "at 25° from the normal to the bc plane": 6.1, "at 21° from [1−11]": 16}, "electron_density_of_states_mass_mₑ": 5.8, "effective_density_of_conduction_states_at_300_K_per_cm3": 3.5e+20, "conduction_bottom_at": "near k = (0.39, 0.53, 0.65)", "distance_to_the_next_conduction_band_eV": 0.0, "hole_mass_mₑ": 27, "hole_masses_by_direction_mₑ": {"at 6° from b": 15, "at 21° from [101]": 35, "at 21° from [10−1]": "over 50"}, "hole_density_of_states_mass_mₑ": 12, "effective_density_of_valence_states_at_300_K_per_cm3": 1e+21, "valence_top_at": "zone-boundary point k = (0.5, 0, 0)", "distance_to_the_next_valence_band_eV": 0.04}, "ground_state": {"method": "r²SCAN+rVV10", "program": "dft", "energy_above_hull_meV_per_atom": 220, "magnetic_order": "none"}, "notes_on_the_results": {"notes": ["Holes, whose edge lies at the zone-boundary point k = (0.5, 0, 0): 15.2 mₑ at 6° from b, 34.9 at 21° from [101] and 61 at 21° from [10−1], with a harmonic mean of 27.0. Their density-of-states mass, with all bands and valleys, is 11.8 mₑ. At the edge's own wavevector, the next band lies 0.13 eV lower. Among the states within 0.1 eV of the edge, that vertical distance falls to about 0.04 eV.", "HSE06 puts the conduction bottom at zone-boundary point k = (0.5, 0.5, 0.5), so the electrons' masses may differ from these.", "HSE06 puts the valence top at zone-boundary point k = (0.5, 0.5, 0), so the holes' masses may differ from these.", "The remaining notes are on the crystal's structure and ground state.", "Its volume ends 7% smaller than in the measured structure from which it began. The calculation leaves out thermal and zero-point expansion."], "on_the_method": {"known_error": "We have no test on crystals of molecules or on bands as narrow as its electrons' and holes', whose masses depend strongly on the functional, and whose real carriers often hop as small polarons."}}, "run_times": {"this_property": ["r²SCAN+rVV10 single point with band energies, 6 runs (76 atoms, 12 k-points): from 6 s (bands at 1 k-point) to 1.8 min (bands at 320 k-points) on 16 vCPUs, summing to 5.2 min.", "BoltzTraP2, band interpolation and Boltzmann transport (76 atoms, 13 bands, 555 irreducible k-points): 5 s on 4 vCPUs (Intel Xeon).", "Together these used 84 vCPU-minutes."]}}